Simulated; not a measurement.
{"conductor": "Ru (hcp)", "boundary": "Σ7 (21-30)[0001] symmetric tilt boundary", "disorientation_deg": 21.8, "guest": "Ag", "series": ["The resistance that guests add to the Σ7 (21-30)[0001] symmetric tilt boundary of Ru (hcp)", "The resistance that Ag adds to conductors' grain boundaries"], "method": "Landauer transmission at zero bias between two semi-infinite perfect crystals, from plane-wave PAW DFT in our DFT code, in r²SCAN, PBEsol and LAK (the meta-GGA of Lebeda, Aschebrock and Kümmel), all on one structure. The junction's potential comes from a slab of 109 atoms, with about 15 Å or more of each crystal, k-points that span 38 Å or more, a Gaussian smearing of 0.1 eV and no search for lower electronic states. Each crystal's potential comes from a bulk run of its own. The plane waves fade out smoothly around 450 eV in r²SCAN, 360 eV in PBEsol and 570 eV in LAK. The conductance per area, G, is averaged over the electrons' energies at 300 K, with the atoms at rest, and is summed over 919 inequivalent k-points in r²SCAN, which the program refined. With G₁ and G₂ the perfect crystals' ballistic conductances, the specific resistance is 1/G − (1/G₁ + 1/G₂)/2, a formula that takes the arriving electrons' directions to be randomised. 1 fΩ m² is 10⁻¹⁵ Ω m². Those sizes and methods are of the cell with 3.28 guests per nm². The clean boundary has the same cutoffs, in its own repeat.", "structure_found_by": "The clean boundary is flat, ordered and at 0 K. 1,330 trials on interatomic potentials, ranked by the learned potential PET-MAD, proposed its forms. r²SCAN relaxed the best in a periodic bicrystal, whose boundaries are about 12 Å apart, and this is the lowest that ended soundly, or the simplest that ties with it. It was then set between two perfect crystals at r²SCAN's lattice, which were held at the offset of that bicrystal's grains, and r²SCAN relaxed the 18 Å between them again, in a slab with about 7 Å or more of each. At 1.64 guests per nm², a learned potential proposed the guest's sites, r²SCAN relaxed 7 of them, and the lowest sound one was taken. Each denser cell starts from that site in a smaller repeat, with no new search, so it needn't be the lowest form at its coverage, and whether it would form wasn't calculated. Every cell was relaxed as a bicrystal with guests at one of its two boundaries, whose grains could part and slide, and then between perfect crystals as the clean one was. The guests are an ordered array, and not a random one. The dilute guest had no moment over 0.1 μB, so no cell has spin.", "tests": "On 15 ordered grain boundaries in 11 conductors, 25 Å of each crystal in the slab changed the resistance by at most 0.5%. Relaxing a region about 10 Å thicker around each of those boundaries changed its resistance by at most 2%. As a second code, SIESTA with TBtrans repeated 200 of our smaller ordered boundaries in PBEsol, on the same structures and by the same formula. Of those, 95 had a guest, and 183 were drawn at random. It gave no result on 2 more. Our DFT code's whole resistance differed from SIESTA's by a median 1.3%, and by at most 20%. In seven null tests, in which the guest was the host's own atom in a shaken supercell, the resistance came within 1.5% of the clean boundary's, and our margin for a real change is twice that. Without the refined run, what the guests add in the main method moved by a median 0.2% of the clean boundary's resistance, and by at most 3%, in 51 cells of 19 cases. A null test at copper's coherent twin was then 3.6% off, so without that run the margin is 7% at a boundary that reflects under a tenth.", "lab_check": "We found no usable measurement of what a known amount of an impurity adds to a boundary's resistance. On elemental metals' clean boundaries this method missed its lab check, as in earlier studies, since real polycrystals resisted up to several times as much.", "the_dilute_site": {"about": "In r²SCAN, PBEsol and RPBE, on r²SCAN's structures, scaled to each method's lattice, at a fixed length and at 0 K. A negative energy favours the boundary over the guest's lowest site in the bulk. In 20 tests, twice the area moved such an energy by about 0.04 eV on average (3 to 6% of the mean size), and by 0.2 eV at most. The lab check above isn't of these energies.", "sort": "in place of Ru", "distance_from_the_boundary's_plane_A": 0.67, "segregation_energy_eV": {"r²SCAN": -1.53, "PBEsol": -1.45, "RPBE": -1.47}}, "by_coverage": [{"guests_per_nm2": 1.64, "guests'_spacing_along_their_rows_and_between_those_A": [8.3, 7.3], "doubts": ["Some of these results are doubtful; see the notes after them."], "results": {"r²SCAN": {"specific_resistance_fOhm_m2": 0.733, "conductance_per_fOhm_m2": 0.7068, "perfect_crystal's_ballistic_conductance_per_fOhm_m2": 1.47, "percent_of_channels_reflected": 51.8, "program's_estimate_of_the_k_sum's_error_in_the_conductance_percent": 0.8}, "PBEsol": {"specific_resistance_fOhm_m2": 0.735, "conductance_per_fOhm_m2": 0.704, "perfect_crystal's_ballistic_conductance_per_fOhm_m2": 1.46, "percent_of_channels_reflected": 51.8, "program's_estimate_of_the_k_sum's_error_in_the_conductance_percent": 0.8}, "LAK": {"specific_resistance_fOhm_m2": 0.738, "conductance_per_fOhm_m2": 0.7047, "perfect_crystal's_ballistic_conductance_per_fOhm_m2": 1.47, "percent_of_channels_reflected": 52.0, "program's_estimate_of_the_k_sum's_error_in_the_conductance_percent": 0.8}}, "clean_boundary's_specific_resistance_fOhm_m2": {"r²SCAN": 0.576, "PBEsol": 0.579, "LAK": 0.579}, "added_resistance_fOhm_m2": {"r²SCAN": 0.157, "PBEsol": 0.156, "LAK": 0.16}, "added_as_percent_of_the_clean": {"r²SCAN": 27, "PBEsol": 27, "LAK": 28}, "agreement": "All 3 methods with a value have it raise the resistance, by 27% to 28%.", "in_r²SCAN": {"guest's_neighbours_within_1.25_times_its_shortest_bonds_A": {"Ru": [2.72, 2.79, 2.82, 2.88, 2.88, 2.92, 2.92, 2.95, 2.95, 2.99, 2.99, 3.27, 3.32, 3.43]}, "widening_over_the_clean_boundary_A": 0.06, "grains'_slide_from_the_start_A": 0.04, "largest_change_in_a_distance_under_3.5_A_from_the_start_A": 0.02, "guest's_Bader_charge_e": -0.02}, "notes_on_the_results": {"doubts": ["In r²SCAN and PBEsol and LAK this cell or the clean one lacks the second, refined self-consistent run, so their difference is less sure."]}}, {"guests_per_nm2": 3.28, "guests'_spacing_along_their_rows_and_between_those_A": [4.3, 7.2], "doubts": ["Some of these results are doubtful; see the notes after them."], "results": {"r²SCAN": {"specific_resistance_fOhm_m2": 0.808, "conductance_per_fOhm_m2": 0.6708, "perfect_crystal's_ballistic_conductance_per_fOhm_m2": 1.46, "percent_of_channels_reflected": 54.2, "program's_estimate_of_the_k_sum's_error_in_the_conductance_percent": 0.8}, "PBEsol": {"specific_resistance_fOhm_m2": 0.807, "conductance_per_fOhm_m2": 0.6697, "perfect_crystal's_ballistic_conductance_per_fOhm_m2": 1.46, "percent_of_channels_reflected": 54.0, "program's_estimate_of_the_k_sum's_error_in_the_conductance_percent": 0.7}, "LAK": {"specific_resistance_fOhm_m2": 0.814, "conductance_per_fOhm_m2": 0.6685, "perfect_crystal's_ballistic_conductance_per_fOhm_m2": 1.47, "percent_of_channels_reflected": 54.4, "program's_estimate_of_the_k_sum's_error_in_the_conductance_percent": 0.7}}, "clean_boundary's_specific_resistance_fOhm_m2": {"r²SCAN": 0.576, "PBEsol": 0.579, "LAK": 0.579}, "added_resistance_fOhm_m2": {"r²SCAN": 0.232, "PBEsol": 0.227, "LAK": 0.235}, "added_as_percent_of_the_clean": {"r²SCAN": 40, "PBEsol": 39, "LAK": 41}, "agreement": "All 3 methods with a value have it raise the resistance, by 39% to 41%.", "in_r²SCAN": {"guest's_neighbours_within_1.25_times_its_shortest_bonds_A": {"Ru": [2.73, 2.8, 2.8, 2.9, 2.9, 2.9, 2.9, 2.95, 2.95, 2.95, 2.95, 3.38, 3.39, 3.44, 3.44]}, "widening_over_the_clean_boundary_A": 0.11, "grains'_slide_from_the_start_A": 0.12, "largest_change_in_a_distance_under_3.5_A_from_the_start_A": 0.14, "guest's_Bader_charge_e": -0.02}, "notes_on_the_results": {"doubts": ["In r²SCAN and PBEsol and LAK this cell or the clean one lacks the second, refined self-consistent run, so their difference is less sure."]}}], "the_boundary": {"about": "In r²SCAN, for the clean boundary in the periodic bicrystal. A bond joins atoms within 3.24 Å. An atom is disturbed if its neighbours lie, as a root mean square, over a tenth of the shortest bond from their places in either grain.", "lattice_constants_A": [2.704, 2.704, 4.262], "energy_J_m2": 1.841, "excess_volume_A3_per_A2": 0.29, "repeat's_area_A2": 30.5, "the_boundary's_plane_is": "no mirror or glide plane", "disturbed_atoms_per_nm2": 32.8, "net_bonds_missing_per_nm2": 9.8, "shortest_distances_A": {"bicrystal": {"Ru–Ru": 2.38}, "bulk": {"Ru–Ru": 2.64}}}, "structure_at_3.28_guests_per_nm2": {"guest's_place_among_the_atoms_between_counted_from_0": 20, "repeat_in_the_plane_A": [[4.2623, 0.0, 0.0], [0.0, 7.1544, 0.0]], "lower_crystal": {"fills_the_heights_below_A": 3.179, "vectors_A": [[4.2623, 0.0, 0.0], [0.0, 7.1544, 0.0], [0.0, -2.5551, 0.8851]], "atoms_A": [["Ru", 1.066, 1.727, 5.687], ["Ru", 3.197, 3.26, 5.982]]}, "atoms_between_A": [["Ru", 3.197, 3.768, 3.329], ["Ru", 1.066, 6.833, 3.912], ["Ru", 3.197, 1.212, 4.21], ["Ru", 1.066, 4.278, 4.805], ["Ru", 3.197, 5.818, 5.088], ["Ru", 1.066, 1.72, 5.692], ["Ru", 3.197, 3.249, 5.98], ["Ru", 1.066, 6.332, 6.553], ["Ru", 3.197, 0.708, 6.901], ["Ru", 1.066, 3.761, 7.454], ["Ru", 3.197, 5.302, 7.706], ["Ru", 1.066, 1.22, 8.381], ["Ru", 3.197, 2.754, 8.693], ["Ru", 1.066, 5.81, 9.138], ["Ru", 3.197, 0.177, 9.517], ["Ru", 1.066, 3.266, 10.155], ["Ru", 3.197, 4.795, 10.32], ["Ru", 1.066, 0.664, 11.068], ["Ru", 3.197, 2.26, 11.349], ["Ru", 1.066, 5.44, 11.683], ["Ag", 3.197, 7.076, 12.892], ["Ru", 3.197, 4.345, 12.895], ["Ru", 1.066, 2.706, 12.895], ["Ru", 1.066, 5.439, 14.106], ["Ru", 3.197, 2.257, 14.439], ["Ru", 1.066, 0.662, 14.718], ["Ru", 3.197, 4.79, 15.467], ["Ru", 1.066, 3.261, 15.639], ["Ru", 3.197, 0.173, 16.271], ["Ru", 1.066, 5.805, 16.65], ["Ru", 3.197, 2.75, 17.099], ["Ru", 1.066, 1.217, 17.408], ["Ru", 3.197, 5.299, 18.081], ["Ru", 1.065, 3.759, 18.332], ["Ru", 3.197, 0.701, 18.888], ["Ru", 1.066, 6.324, 19.236], ["Ru", 3.197, 3.243, 19.805], ["Ru", 1.066, 1.712, 20.095], ["Ru", 3.197, 5.811, 20.704], ["Ru", 1.066, 4.27, 20.983], ["Ru", 3.197, 1.207, 21.581]], "upper_crystal": {"fills_the_heights_above_A": 21.724, "vectors_A": [[-4.2623, 0.0, 0.0], [0.0, -7.1544, 0.0], [0.0, 2.5551, 0.8851]], "atoms_A": [["Ru", 3.197, 5.298, 18.036], ["Ru", 1.066, 3.765, 18.331]]}}, "run_times": ["r²SCAN relaxation between two leads, in our DFT code (73 atoms): 12 s on one H200.", "r²SCAN relaxation of a bicrystal and its third vector, in our DFT code (108 atoms): 99 s on 32 vCPUs (AMD EPYC).", "r²SCAN relaxation of a bicrystal and its third vector, in our DFT code (108 atoms): 14 s on one H200.", "r²SCAN relaxation between two leads, in our DFT code, 2 runs (73 to 146 atoms): 79 to 330 s each on 32 vCPUs (AMD EPYC).", "r²SCAN transmission in our DFT code, 2 runs (109 to 218 atoms): 141 to 312 s each on one H100.", "PBEsol transmission in our DFT code, 2 runs (109 to 218 atoms): 137 to 276 s each on one H100.", "LAK transmission in our DFT code (218 atoms): 320 s on one H100.", "r²SCAN transmission in our DFT code (109 atoms): 1,164 s on 32 vCPUs (Intel Xeon).", "PBEsol transmission in our DFT code (109 atoms): 3,491 s on 32 vCPUs (Intel Xeon).", "LAK transmission in our DFT code, 2 runs (109 atoms): 2,053 to 3,828 s each on 32 vCPUs (AMD EPYC, Intel Xeon).", "r²SCAN relaxation of a bicrystal and its third vector, in our DFT code, 2 runs (54 atoms): 72 to 109 s each on 16 vCPUs (AMD EPYC)."]}